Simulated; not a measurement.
{"formula": "MnPtO4", "space_group": "Cmmm", "property": "phonon spectrum", "method": {"name": "harmonic phonons by finite displacements in r²SCAN+U", "program": "Our DFT code for the forces and phonopy 4.13 for the dynamical matrices, with our own scripts for the force constants, their interpolation and the sums", "known_error": "In our tests of r²SCAN, 11 of 136 crystals with a measured structure had an imaginary mode, and in 7 crystals whose lowest mode was at 20i to 73i cm⁻¹, VASP's lay within 9 cm⁻¹ of it. Those tests had phonopy's usual interpolation, and not this one, which hasn't been tested against measurement. It's least sure for the softest sound waves, which it can make too stiff or too soft, above all in layers, chains or molecules."}, "notes": ["The force constants are from frozen waves at 9 distinct wavevectors, on a superlattice that is at least 8 Å across. The softest waves were calculated again with more k-points.", "The electrons are smeared by 0.15 eV, which weakens any anomaly that comes from the Fermi surface.", "The zone's boundary is listed only where a wave doubles the cell.", "r²SCAN can invent an imaginary mode in a magnetic metal: in our test it gave a stable ferromagnet (hcp Co) a large one, in two programs.", "The k-points can move a metal's low modes far: in our tests a denser mesh raised one by half in one metal, and made a large imaginary one real in another.", "A negative frequency is an imaginary one.", "Wavevectors q are in the reciprocal axes of the conventional cell.", "The values leave out spin–orbit coupling.", "The remaining notes are on the crystal's structure and ground state.", "r²SCAN+U can choose the wrong magnetic order, or give one to a crystal that really has none."], "caution": "Some of these results are doubtful; see the notes after them.", "structure": {"cell": {"a": 6.318, "b": 6.32, "c": 3.052}, "sites": [["Mn", "2a", 0, 0, 0], ["Pt", "2c", 0.5, 0, 0.5], ["O", "4h", 0.1867, 0, 0.5], ["O", "4i", 0, 0.2997, 0]], "relaxed_in": "r²SCAN+U (U = 1.7 eV on Mn)", "starting_structure": "a calculated one, made by putting other elements into a structure from the Materials Project or the Crystallography Open Database and relaxing it with the learned potential PET-OMat"}, "values": {"has_imaginary_modes": true, "most_imaginary_frequency_cm-1": -71, "most_imaginary_at": "Γ", "highest_frequency_cm-1": 753, "optical_frequencies_at_gamma_cm-1": [-71, 203, 241, 275, 328, 331, 336, 473, 566, 608, 631, 676, 711, 725, 730], "frequencies_at_zone_boundary_cm-1": {"q = (1, 0, 0)": [101, 114, 116, 119, 176, 242, 261, 269, 344, 353, 477, 562, 610, 632, 678, 714, 721, 738], "q = (0, 0, 1/2)": [110, 178, 188, 232, 254, 260, 282, 282, 283, 413, 466, 522, 556, 620, 668, 670, 736, 748], "q = (1, 0, 1/2)": [113, 164, 184, 229, 230, 243, 279, 284, 294, 408, 493, 516, 564, 626, 660, 674, 738, 745], "q = (1/2, 1/2, 0)": [116, 129, 132, 169, 174, 233, 236, 280, 325, 344, 496, 513, 637, 643, 655, 689, 721, 731], "q = (1/2, 1/2, 1/2)": [142, 169, 189, 219, 239, 244, 257, 269, 341, 401, 486, 548, 641, 646, 662, 679, 707, 715]}, "dispersion_cm-1": {"(ζ, 0, 0)": {"ζ = 0": [-71, 0, 0, 0, 203, 241, 275, 328, 331, 336, 473, 566, 608, 631, 676, 711, 725, 730], "ζ = 1/4*": [-46, 44, 46, 97, 195, 254, 270, 315, 319, 345, 483, 550, 624, 630, 675, 710, 712, 728], "ζ = 1/2*": [62, 87, 89, 154, 178, 256, 278, 294, 296, 357, 508, 520, 629, 650, 674, 683, 713, 730], "ζ = 3/4*": [102, 110, 113, 135, 172, 245, 267, 274, 329, 356, 487, 547, 625, 630, 676, 709, 714, 732], "ζ = 1": [101, 114, 116, 119, 176, 242, 261, 269, 344, 353, 477, 562, 610, 632, 678, 714, 721, 738]}, "(0, ζ, 0)": {"ζ = 0": [-71, 0, 0, 0, 203, 241, 275, 328, 331, 336, 473, 566, 608, 631, 676, 711, 725, 730], "ζ = 1/4*": [-27, 55, 56, 93, 201, 230, 272, 320, 324, 341, 470, 558, 611, 637, 669, 713, 724, 729], "ζ = 1/2*": [53, 96, 127, 161, 192, 206, 245, 305, 332, 343, 469, 550, 614, 647, 658, 715, 723, 729], "ζ = 3/4*": [81, 114, 137, 147, 180, 215, 249, 288, 343, 347, 473, 556, 612, 636, 671, 714, 723, 734], "ζ = 1": [101, 114, 116, 119, 176, 242, 261, 269, 344, 353, 477, 562, 610, 632, 678, 714, 721, 738]}, "(0, 0, ζ)": {"ζ = 0": [-71, 0, 0, 0, 203, 241, 275, 328, 331, 336, 473, 566, 608, 631, 676, 711, 725, 730], "ζ = 1/8*": [46, 61, 68, 93, 231, 237, 272, 327, 327, 327, 472, 555, 600, 621, 672, 708, 731, 734], "ζ = 1/4": [91, 119, 164, 181, 200, 264, 302, 309, 316, 321, 469, 537, 583, 600, 670, 701, 738, 741], "ζ = 3/8*": [126, 162, 167, 224, 254, 257, 263, 299, 302, 380, 467, 526, 565, 604, 670, 684, 738, 747], "ζ = 1/2": [110, 178, 188, 232, 254, 260, 282, 282, 283, 413, 466, 522, 556, 620, 668, 670, 736, 748]}}, "density_of_states": {"bin_width_cm-1": 40, "percent_of_modes": [0, 1, 4, 8, 8, 8, 11, 7, 7, 1, 0, 1, 4, 5, 1, 8, 8, 7, 9], "percent_imaginary": 0.1}, "mean_frequency_cm-1": null, "zero_point_energy_meV_per_atom": null, "vibrational_entropy_J_per_K_mol_atoms": null, "isochoric_heat_capacity_J_per_K_mol_atoms": null}, "ground_state": {"method": "r²SCAN+U", "program": "our DFT code", "energy_above_hull_meV_per_atom": 20, "magnetic_order": "ferromagnetic", "kind_of_order_is_decided_in_this_method": false}, "notes_on_the_results": {"notes": ["For the interpolation, each force constant is shared among its pair's periodic images, with weights that fall as the seventh power of their distance, and the shares are then adjusted to meet Born and Huang's conditions of rotational invariance and zero stress. That leaves the modes at the superlattice's own wavevectors as they were calculated.", "There are imaginary modes at 1 of the 9 wavevectors that were calculated. The lowest calculated mode is 71i cm⁻¹ at Γ. It has 100% of its kinetic energy on O. O moves furthest. So the crystal, as calculated, would distort at 0 K, unless zero-point motion prevents it. Heat can make such a structure stable, which harmonic phonons can't show.", "The sums over the modes don't count as values, since they need every mode to be real. With every imaginary mode taken as a real one of the same size, the sums over the zone give a mean frequency of 409 cm⁻¹, a zero-point energy of 76.1 meV per atom, and at 298 K an entropy of 16.6 and a heat capacity of 17.8 J/(K·mol of atoms). The lowest gap in the spectrum runs from 416 to 466 cm⁻¹.", "It's calculated as a metal, without LO–TO splitting, so if the real crystal has a gap, the top of each band of modes may be too low.", "The forces are those of its calculated ferromagnetic order at 0 K.", "The dispersion's lines are in the reciprocal axes of the conventional cell, and run from Γ up to the wave that doubles the primitive cell. A point with * is interpolated, which is least sure for the lowest branches, and can make a real mode imaginary, or an imaginary one real. On a superlattice under 10 Å across, a low mode with * can be off by half or more, as one was in our test of HfVGe.", "The remaining notes are on the crystal's structure and ground state.", "The magnetic order is undecided, since the lowest states are too close to rank with confidence.", "The crystal comes out as a metal with its U, which suits insulators: a U favours moments, and an order of charges or orbitals that would open a gap can be missed."]}, "run_times": {"this_property": ["Our DFT code, r²SCAN+U single point (6 atoms, 1,536 k-points, spin-polarised): 30 s on 4 vCPUs (AMD EPYC).", "Our DFT code, r²SCAN+U single point, 51 runs (spin-polarised): from 20 s (6 atoms, 3,200 k-points) to 2.8 min (24 atoms, 384 k-points) on 16 vCPUs (AMD EPYC), summing to 62 min.", "phonopy, phonon spectrum and thermal properties from given force constants (6 atoms): 1 s on 4 vCPUs (Intel Xeon).", "phonopy, phonon spectrum and thermal properties from given force constants (6 atoms): 2 s on 1 vCPU (Intel Xeon).", "phonopy, phonon density of states from given force constants (6 atoms): 1 s on 1 vCPU (Intel Xeon).", "phonopy, phonon dispersion from given force constants (6 atoms): 1 s on 1 vCPU (Intel Xeon).", "Together these used 17 vCPU-hours."]}}